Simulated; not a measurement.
{"title": "Diffusion of Si through ordered Ti₂CN, by Ti vacancies", "series": ["Guests in ordered Ti₂CN, on the Ti site", "Si in conducting nitrides, on a metal's site"], "method": "Plane-wave PAW DFT in our DFT code, in a neutral periodic cell of the ideal crystal, of fixed size, at 0 K, with no zero-point energy or spin–orbit coupling. The learned potential PET-OMat-S 1.0 proposed starting structures, and gives none of the values. r²SCAN relaxed them with quicker settings: a 2×2×2 k-mesh, a smearing of 0.2 eV, coarser grids, larger cores for a host's late metals, and plane waves that fade out around 390 eV. r²SCAN's energies are single points at those structures, on a 6×6×6 mesh (interpolated from a coarser one) with that cutoff at 510 eV and a search for lower electronic and magnetic states, and are extrapolated from a smearing of 0.1 eV to none. PBEsol, RPBE and optB86b-vdW gave single points on the coarse mesh, with spin only where r²SCAN has moments and with those structures stretched to each one's own lattice, and take r²SCAN's correction for the mesh. HSE06 did likewise at r²SCAN's lattice, for r²SCAN's lowest form and highest saddle alone, though a hybrid on so coarse a mesh is unreliable in a conductor.", "search": "The potential found 23 forms and tried 85 paths between them. r²SCAN then made 15 relaxations, screened the saddles that could matter by single points, and made 10 climbing-image elastic bands, from bent starts. No saddle's vibrations were calculated. The search allows one vacancy, within 5.4 Å of the guest, and at most one host atom on a wrong site, so it leaves out clusters of vacancies. This is diffusion through the perfect lattice, while in a real film grain boundaries are often much faster.", "definitions": "The migration barrier is the highest saddle of the lowest path found on which the guest can travel without end, over the defect's lowest form. The pair has to travel as a whole, so the vacancy must also get round the guest, or leave it and come back. A binding energy is positive where the two attract. The activation energies are the highest saddle over the lone guest on its site, with and without the cost of making the vacancy, and hold at low temperature while few guests are paired. But where a vacancy costs less than the binding energy, most guests on these sites are paired in equilibrium, so the one with equilibrium vacancies counts from the pair, and equals the migration barrier. Clusters aren't allowed for. A guest that prefers another sort of site has to pay that difference too. A removed host atom joins its own pure element (hexagonal close-packed Ti; diamond; N₂ gas), so energies for different sites aren't for one equilibrium. A relaxation volume is by how much the defect would swell the crystal at a fixed shape (which the bulk modulus also assumes), and directions are on the conventional cell's three axes.", "known_errors": "Against measurements, the main method's activation energies with equilibrium vacancies, taken at a pure element's chemical potential or midway between the two and not at these records' narrower limits, were 51% off on average (2.25 eV, and at worst 101% too high, for Mo in MoSi₂) for 10 cases in TiC, ZrC, NbC, NiAl, MoSi₂, TiSi₂, CoSi₂ and TiN, and 9 were too high. That misses our mark for the values. The other functionals erred alike. The cell's size and the search's limits explain a part. The rest, which wasn't tested, is probably that real samples are off stoichiometry, and diffuse by clusters of defects or along boundaries. So diffusion in a real film may be many decades faster. The barrier wasn't checked apart from the other terms. In tests, a final mesh 1.6 times as dense moved 9 barriers by 0.01 eV on average (0.4% of their size, and 0.03 eV at most), and 21 vacancies' formation energies by 0.03 eV on average (1.4% of their size, and 0.13 eV at most). Cells of twice the size moved 14 barriers by 0.09 eV on average (3.0% of their size, and 0.39 eV at most), and 12 vacancies' formation energies by 0.07 eV on average (2.3% of their size, and 0.29 eV at most). VASP in our DFT code's place moved 7 barriers by 0.01 eV on average (0.3% of their size, and 0.02 eV at most), and 4 vacancies' formation energies by 0.01 eV on average (0.3% of their size, and 0.02 eV at most). The search can miss a lower path or form. Of 53 routes that a test searched again, twice as hard and with other potentials, 4 ended with a saddle or a resting form over 0.1 eV lower, and 2 with one that much higher, by up to 23% of the barrier. Binding energies are less sure in proportion. The denser mesh moved 7 of them by 0.03 eV on average (9% of their size, and 0.06 eV at most), and the larger cells moved 10 by 0.04 eV (10%, and 0.14 eV at most).", "host": {"name": "ordered Ti₂CN", "structure": "rock salt with C and N in the γ-LiFeO₂ order, as a model of the random alloy", "space_group": "I4_1/amd (141)", "r²SCAN lattice constants, Å": [4.272, 4.272, 8.582], "r²SCAN bulk modulus, GPa": 280, "supercell": "128 sites, at least 12.08 Å from their images", "formation energy, eV per atom": {"r²SCAN": -1.54, "PBEsol": -1.47, "RPBE": -1.24, "optB86b-vdW": -1.49}, "r²SCAN mean Bader charges, e": {"Ti": 1.83, "C": -1.9, "N": -1.76}}, "values": {"migration barrier, eV": {"r²SCAN": 4.01, "PBEsol": 4.21, "RPBE": 3.68, "optB86b-vdW": 4.06, "HSE06": 4.0}, "vacancy's formation energy, eV": {"against pure Ti": {"r²SCAN": 5.65, "PBEsol": 6.03, "RPBE": 5.2, "optB86b-vdW": 5.8}}, "activation energy with equilibrium vacancies, eV": {"against pure Ti": {"r²SCAN": 9.29, "PBEsol": 9.92, "RPBE": 8.56, "optB86b-vdW": 9.54}}, "binding energy of the lowest pair, eV": {"r²SCAN": 0.37, "PBEsol": 0.32, "RPBE": 0.33, "optB86b-vdW": 0.32}, "activation energy at a fixed concentration of vacancies, eV": {"r²SCAN": 3.64, "PBEsol": 3.89, "RPBE": 3.36, "optB86b-vdW": 3.74}, "r²SCAN binding energy of a pair 5.22 Å apart, partly with the quicker settings, eV": 0.02, "the path's highest hop that moves the guest": {"in which": "the guest moves 2.28 Å", "its top over the lowest pair, eV": {"r²SCAN": 1.52, "PBEsol": 1.74, "RPBE": 1.46, "optB86b-vdW": 1.59}}, "directions": "That barrier is for travel along [1 0 0] or any equivalent. A vacancy that goes further than 5.4 Å from the guest wasn't tried, and might open more directions at that barrier.", "migration barrier in all three dimensions (an upper bound), eV": {"r²SCAN": 4.04, "PBEsol": 4.24, "RPBE": 3.71, "optB86b-vdW": 4.09}, "agreement": "r²SCAN, PBEsol, RPBE and optB86b-vdW put the migration barrier from 3.68 to 4.21 eV, a spread of 13% of r²SCAN's value."}, "rates": {"about": "Each is log₁₀ of a rate in s⁻¹, as ν exp(−E/kT) with that functional's energy. ν is 6.5 THz, the frequency in a sine-shaped well of the limiting hop's r²SCAN height, length and mass. That leaves out the entropy and the number of equivalent hops, which can add two or more decades, and an error of 0.1 eV is 0.75 decades at 400 °C.", "one pair's passages over the highest saddle": {"100 °C": {"r²SCAN": -41.3, "PBEsol": -44.0, "RPBE": -36.9, "optB86b-vdW": -42.0}, "400 °C": {"r²SCAN": -17.2, "PBEsol": -18.7, "RPBE": -14.8, "optB86b-vdW": -17.6}, "800 °C": {"r²SCAN": -6.0, "PBEsol": -6.9, "RPBE": -4.5, "optB86b-vdW": -6.2}}}, "the lowest form, in r²SCAN": {"form": "The guest is on a site of Ti, 0.04 Å from its centre. Empty site: Ti (4.3 Å from the guest).", "guest's nearest atoms' distances, Å": {"N": [1.85, 2.0, 2.12], "C": [2.03, 2.06, 2.06]}, "guest's Bader charge, e": 2.94, "guest's Bader volume, Å³": 3.7, "guest's moment, μB": 0.0, "relaxation volume, Å³": -4.7, "atoms around the guest (x y z from it, Å)": "N 1.85 0.00 -0.06; N -2.00 0.00 -0.06; C -0.02 0.00 2.03; C -0.01 -2.06 -0.06; C -0.01 2.06 -0.06; N -0.02 0.00 -2.12; Ti -0.01 -2.14 2.06; Ti -0.01 2.14 2.06; Ti 2.18 0.00 2.07; Ti -2.15 0.00 2.11; Ti 2.18 -2.10 -0.07; Ti 2.18 2.10 -0.07; Ti -2.14 -2.14 -0.08; Ti -2.15 2.14 -0.08; Ti 0.00 -2.13 -2.18; Ti 0.00 2.13 -2.18; Ti -2.13 0.00 -2.22; Ti 2.19 0.00 -2.18"}, "the highest saddle, in r²SCAN": {"on a hop in which": "an atom of Ti moves 2.93 Å", "that atom's nearest atoms' distances, Å": {"N": [1.84, 2.22], "C": [1.93, 2.06]}, "guest's nearest atoms' distances, Å": {"C": [1.84, 1.96, 2.07], "N": [1.91, 2.15]}, "guest's Bader charge, e": 2.68, "guest's Bader volume, Å³": 4.5, "guest's moment, μB": 0.0, "relaxation volume, Å³": 3.6, "atoms around the guest (x y z from it, Å)": "C 0.12 0.09 1.84; N -1.89 0.08 -0.30; C 0.12 -1.93 -0.32; C 0.19 2.04 -0.29; N 2.11 0.18 -0.33; Ti 0.98 1.16 -1.98; N -0.10 -0.15 -2.67; Ti 0.14 -2.07 1.83; Ti -2.04 0.11 1.89; Ti 0.13 2.27 1.81; Ti -2.01 -2.06 -0.36; Ti 2.29 0.11 1.82; Ti -1.98 2.24 -0.43; Ti 2.27 -1.99 -0.41; Ti -2.03 0.11 -2.54; Ti 0.15 -2.07 -2.50; Ti 2.41 2.36 -0.23; N -2.00 -2.04 1.83"}, "path": {"about": "Energies here are r²SCAN's with the quicker settings, over form A, which is the lowest with the final ones. These hops can be repeated without end, and each round advances the guest by 2.14 Å along [1 0 0] on average.", "forms": {"A": {"energy, eV": 0.0, "form": "The guest is on a site of Ti, 0.04 Å from its centre. Empty site: Ti (4.3 Å from the guest)."}, "B": {"energy, eV": 0.31, "form": "The guest is on a site of Ti, 0.4 Å from its centre. Empty site: Ti (2.7 Å from the guest)."}, "C": {"energy, eV": 0.37, "form": "The guest is on a site of Ti, 0.13 Å from its centre. Empty site: Ti (2.9 Å from the guest)."}}, "hops": [{"from": "A", "to": "B", "in which": "an atom of Ti moves 2.93 Å", "top, eV": 3.69}, {"from": "B", "to": "C", "in which": "an atom of Ti moves 2.93 Å", "top, eV": 3.95}, {"from": "C", "to": "B", "in which": "an atom of Ti moves 2.93 Å", "top, eV": 3.95}, {"from": "B", "to": "B", "in which": "the guest moves 2.28 Å", "top, eV": 1.48}, {"from": "B", "to": "A", "in which": "an atom of Ti moves 2.93 Å", "top, eV": 3.69}]}, "run_times": ["r²SCAN relaxation of the perfect supercell, in our DFT code (128 atoms): 63 s on 16 vCPUs (AMD EPYC).", "r²SCAN single points at the full cutoff, on the fine mesh with a search for lower electronic states, and on the coarse mesh, in our DFT code, 10 runs (127 to 128 atoms): 730 to 1,674 s each on 16 vCPUs (AMD EPYC, Intel Xeon).", "single points in PBEsol, RPBE, optB86b-vdW, in our DFT code, 4 runs (127 to 128 atoms): 143 to 1,087 s each on 8 vCPUs (AMD EPYC).", "relaxations of a reference crystal or molecule in each functional, in our DFT code, 10 runs (2 to 8 atoms): 5 to 119 s each on 8 vCPUs (AMD EPYC).", "a search for forms and paths with the learned potential PET-OMat-S 1.0, which only proposes structures (127 atoms): 533 s on 8 vCPUs (AMD EPYC).", "a stretch of the search for the lowest path, which is many r²SCAN relaxations and elastic bands, in our DFT code, 2 runs (127 atoms): 838 to 2,721 s each on 16 vCPUs (AMD EPYC).", "single points in HSE06, in our DFT code (127 atoms): 2,903 s on 32 vCPUs (Intel Xeon).", "a search for single sites' forms with the learned potential PET-OMat-S 1.0, which only proposes structures, 2 runs (127 to 128 atoms): 87 to 212 s each on 4 vCPUs (AMD EPYC, Intel Xeon).", "r²SCAN relaxations of one site, in our DFT code, 2 runs (127 to 128 atoms): 84 to 420 s each on 8 vCPUs (AMD EPYC)."]}